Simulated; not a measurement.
{"formula": "CsRbAgBr4", "space_group": "Cmcm", "property": "band gap", "method": {"name": "HSE06, without phonons or spin–orbit coupling", "program": "dft", "known_error": "In our tests HSE06 closed several narrow gaps, of up to 0.3 eV, and an optical one of 0.75 eV. A zero can also be false where the real crystal has a lower symmetry."}, "notes": ["The calculation keeps the crystal's symmetry, so it could miss a gap that needs orbitals or charges to order, or atoms to pair."], "caution": "The crystal's structure or ground state is in some doubt; see the notes after the results.", "values": {"band_gap_eV": 0.0}, "structure": {"cell": {"a": 7.505, "b": 17.411, "c": 7.513}, "sites": [["Cs", "4c", 0, 0.1064, 0.25], ["Rb", "4c", 0, 0.388, 0.25], ["Ag", "4c", 0, 0.7478, 0.25], ["Br", "4c", 0, 0.5884, 0.25], ["Br", "4c", 0, 0.9057, 0.25], ["Br", "8d", 0.25, 0.25, 0]], "relaxed_in": "r²SCAN+rVV10", "starting_structure": "a calculated one from the Alexandria database"}, "ground_state": {"method": "r²SCAN+rVV10", "program": "dft", "energy_above_hull_meV_per_atom": 35, "band_gap_eV": 0.0, "magnetic_order": "none"}, "notes_on_the_results": {"notes": ["The remaining notes are on the crystal's structure and ground state.", "By the formula's charges, there are holes on its Ag or its anions, which r²SCAN+rVV10 may spread too far. So the real crystal may have moments or a gap, as most other salts with such holes do in our calculations."]}, "run_times": {"this_property": ["HSE06 single point with band energies (14 atoms, 36 k-points, bands at 7 k-points): 31 s on 32 vCPUs (Intel Xeon).", "HSE06 single point (14 atoms, 36 k-points): 25 s on 32 vCPUs (Intel Xeon).", "Together these used 30 vCPU-minutes."]}}